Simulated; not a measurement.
{"formula": "V6MnGa5", "space_group": "Cmmm", "property": "orbital make-up of the electronic states", "method": {"name": "r²SCAN, with Löwdin's projections of the states", "program": "our DFT code", "known_error": "In our tests on 61 crystals, our DFT code and VASP agreed within 0.05 eV on a centre and 1 point on a share nine times in ten, but another choice of orbitals often changes a share by 10 to 60% of itself, and typically moves a centre by 0.1 eV, or by 0.3 for an early metal's d and 0.7 for a metal's p."}, "notes": ["Our DFT code projects the states on free atoms' orbitals, made orthogonal by Löwdin's method, and our own script averages over energy, so counts and shares are approximate.", "A shell's centre is the mean energy of the middle 80% of its filled states, over all its element's atoms, and its marks are the means around their 10% and 90% points. Its count includes its share of the bonds, so a formally empty shell has one too.", "Energies are from the Fermi level, and states are counted down to −12 eV, or −17 for V 3d, Ga 4s and Ga 4p. A shell may have gaps between its marks, so its centre is a mean and needn't be a level. Weight in a distant band can pull a mark far out, and the centre too.", "Densities of states are of both spins, and are converged to about 5%, except beside narrow peaks and in dips. Those at the Fermi level are averaged over about 0.1 eV, so beside a steep edge they take in its tail.", "The rest of the states lies in shells that aren't named, such as most elements' outer s, or in no orbital, as between the atoms. Most metals' empty p shells aren't projected on, so their neighbours' counts and shares take in part of that weight.", "The remaining notes are on the crystal's structure and ground state.", "r²SCAN can give a metal moments that are too large, or that the real one lacks, and can choose the wrong order.", "r²SCAN's large moments on V made several metals' volumes over 5% too large in our tests."], "values": {"filled_shells": {"V 3d": {"electrons_per_atom": 4.0, "centre_eV": -1.81, "lower_mark_eV": -4.0, "upper_mark_eV": -0.6}, "Mn 3d": {"electrons_per_atom": 5.7, "centre_eV": -2.7, "lower_mark_eV": -4.0, "upper_mark_eV": -1.0}, "Ga 4s": {"electrons_per_atom": 1.1, "centre_eV": -7.39, "lower_mark_eV": -10.2, "upper_mark_eV": -3.5}, "Ga 4p": {"electrons_per_atom": 2.5, "centre_eV": -3.78, "lower_mark_eV": -8.1, "upper_mark_eV": -1.3}}, "states_at_the_fermi_level_per_eV_per_atom": 0.35, "mean_states_per_eV_per_atom_in_ranges_from_the_fermi_level": {"−1.5 to 0 eV": 0.74, "−0.3 to 0 eV": 0.37, "0 to 0.3 eV": 0.41, "0 to 1.5 eV": 0.82}, "shares_at_the_fermi_level_percent": {"V 3d": 66, "Mn 3d": 12, "Ga 4p": 12, "Ga 4s": 1, "the rest": 9}, "states_at_the_fermi_level_per_eV_per_atom_of_its_element": {"V 3d": 0.46, "Mn 3d": 0.51, "Ga 4s": 0.01, "Ga 4p": 0.096}}, "structure": {"cell": {"a": 3.997, "b": 10.504, "c": 8.063}, "sites": [["V", "4k", 0, 0, 0.2569], ["V", "8n", 0, 0.3364, 0.2507], ["Mn", "2b", 0.5, 0, 0], ["Ga", "2c", 0.5, 0, 0.5], ["Ga", "4i", 0, 0.1593, 0], ["Ga", "4j", 0, 0.1682, 0.5]], "relaxed_in": "r²SCAN", "starting_structure": "a calculated one from the Alexandria database"}, "ground_state": {"method": "r²SCAN", "program": "our DFT code", "energy_above_hull_meV_per_atom": 12, "magnetic_order": "antiferromagnetic"}, "notes_on_the_results": {"notes": ["Within 1.5 eV of the Fermi level the density of states, per eV and atom and averaged over about 0.1 eV, is highest (1.37) at the lower end of that range. Within 1.5 eV of the Fermi level it is lowest (0.33) at +0.40 eV."]}, "run_times": {"this_property": ["Our DFT code, r²SCAN single point with density of states (24 atoms, 10×10×10 k-mesh, 18×18×18 k-mesh for the density of states, spin-polarised): 7.7 min on 16 vCPUs (AMD EPYC)."]}}